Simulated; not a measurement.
{"formula": "Zn4TeSe3", "space_group": "R3m", "property": "point defect", "of": {"defect": "Dy on Zn's site", "site": ["Zn", "3a", 0, 0, 0.7469]}, "method": {"name": "r²SCAN+rVV10 supercell at one k-point, searched from several starting structures in PBEsol, corrected for its size, and set against HSE06's band edges, with the 4f electrons of Dy held in the core, as many as Dy³⁺ has", "program": "VASP 6.6.1, with our DFT code for the band edges and the permittivity, and pydefect 0.10.1 for the correction", "known_error": "This sort of defect wasn't checked systematically, but donors' levels deeper than 0.1 eV were 0.4 eV from measured ones on average, and anion vacancies' 0.6 eV; any level at which the 4f shell of Dy gains or loses an electron is missing, and so is any charge that needs one; formation energies were 0.5 eV off for Schottky and Frenkel pairs, nearly all in halides, and a like calculation of neutral oxygen vacancies was 0.8 eV off."}, "notes": ["Charges from +1 to −1 were calculated, in a supercell of 56 atoms whose images lie 10.8 Å apart. There, at one mean-value k-point, away from Γ, VASP relaxed twelve defect structures with PBEsol, and then, with r²SCAN+rVV10, the best at each charge that the defect held. A relaxation stops, often at its first step in the second functional, once it is predicted to gain under 4 meV more in the first or 8 meV in the second, and that gain is counted. One that runs out of steps may have up to 50 meV left. The size correction (after Kumagai and Oba) uses a static permittivity of 9.6 to 9.8 by axis. Of three sites it is on the one that is lowest at a charge of +1, by 0.02 and 0.71 eV in PBEsol. Its other charges were started only there, and on another site its levels may differ. Of the four sites that Zn has, only three were calculated.", "The 4f electrons of Dy are held in the core, so any band edge, level or trapping that they would bring is left out.", "Only the nearest neighbours are listed, so longer bonds may be left out.", "The remaining notes are on the crystal's structure and ground state.", "Without spin–orbit coupling, a narrow gap in r²SCAN+rVV10 of a compound of Sb, Te, Hg or Tl can be too wide as well as too narrow.", "With spin–orbit coupling a gap in r²SCAN+rVV10 is usually too narrow, so it needn't be nearer the real one than the gap without."], "structure": {"cell": {"a": 4.07, "c": 39.843}, "sites": [["Zn", "3a", 0, 0, 0], ["Zn", "3a", 0, 0, 0.2418], ["Zn", "3a", 0, 0, 0.4943], ["Zn", "3a", 0, 0, 0.7469], ["Te", "3a", 0, 0, 0.3077], ["Se", "3a", 0, 0, 0.061], ["Se", "3a", 0, 0, 0.5557], ["Se", "3a", 0, 0, 0.8083]], "relaxed_in": "r²SCAN+rVV10", "starting_structure": "a calculated one from the Alexandria database"}, "values": {"host_band_gap_eV": 1.52, "stable_charges": [1, 0], "transition_levels": [{"charges": "+1/0", "above_valence_band_eV": 1.5, "below_conduction_band_eV": 0.02, "kind": "shallow donor"}], "formation_energy_with_fermi_level_at_valence_band_top_eV": {"+1": 0.66, "0": 2.15, "-1": 4.18}, "formation_energy_with_fermi_level_in_mid_gap_eV": 1.41, "growth_for_these_energies": {"favours_the_defect": "most", "chemical_potentials_from_elements_at_0_K_eV": {"Dy": -3.02, "Zn": 0.0}, "in_equilibrium_with": ["the phases into which the crystal would decompose, in its place", "elemental Zn", "solid ZnTe from the Materials Project", "solid Dy₂Se₃ from the Materials Project"]}}, "ground_state": {"method": "r²SCAN+rVV10", "program": "our DFT code", "energy_above_hull_meV_per_atom": 23, "magnetic_order": "none"}, "notes_on_the_results": {"notes": ["Aligned by the mean electrostatic potential, HSE06's valence-band top lies 0.25 eV below r²SCAN+rVV10's, and its conduction-band bottom 0.27 eV above r²SCAN+rVV10's, whose gap is 1.00 eV with the supercell's settings. These values leave out spin–orbit coupling, which narrows the ground state's gap by 0.27 eV. Unless it is said below, a deep level stays put while those edges move, so its depth changes by that edge's shift.", "The level (+1/0) is shallow: no deeper state of its electron was found by a search that began in PBEsol, and a hydrogen-like model with a calculated band mass of 0.14 free-electron masses binds it by roughly 0.02 eV. No negative state was found to be stable in the gap (though the crossing (+1/−1) lies only 0.24 eV inside the conduction band).", "At a charge of +1, it has 4 Se at 2.70 Å, where Zn had 4 Se at 2.47 Å.", "At a charge of −1 it or the atoms near it can rearrange, but the best such structure that was found misses being stable by 0.51 eV where it comes nearest: it has 4 Se at 2.72 to 2.78 Å and 2 Zn at 3.02 Å, where Zn had 4 Se at 2.47 Å, and lies 0.3 Å off the site, and 2 Zn atoms have moved 1.0 Å towards the defect's site.", "These energies put the crystal 23 meV per atom above its competing phases of other formulas, which is within the functional's error, so it is taken as level with them, which narrows the chemical potentials' range or fixes them."]}, "run_times": {"this_property": ["Our DFT code, r²SCAN single point, 2 runs (8 atoms): 8 s (64 k-points) and 9 s (256 k-points) on 4 vCPUs.", "Our DFT code, r²SCAN single point with band energies, 3 runs (8 atoms): from 7 s (64 k-points, bands at 3 k-points) to 22 s (64 k-points, bands at 48 k-points) on 4 vCPUs, summing to 36 s.", "Our DFT code, HSE06 single point (8 atoms, 100 k-points): 50 s on 16 vCPUs (AMD EPYC).", "Our DFT code, r²SCAN DFPT Γ-point phonons, permittivity and Born charges with their ground state (8 atoms, 128 k-points, 432-point k-mesh for the density and further k-points of its own for the field's response): 63 s on 16 vCPUs (AMD EPYC).", "pydefect, finite-size charge corrections, 13 runs: 2 to 4 s each on 4 vCPUs (AMD EPYC), summing to 40 s.", "Its runs, timed or not, include those on the perfect crystal, and any on an element, but not those behind its hull of competing phases."]}}